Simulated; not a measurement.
{"formula": "Hf2MoFe3", "space_group": "R-3m", "property": "plasma frequency and Fermi velocity", "method": {"name": "r²SCAN", "program": "The DFT code and BoltzTraP2 26.3.1", "known_error": "In our tests on 28 metals, its plasma frequencies missed the measured ones by 13% in the median and were mostly too high, most of all in the magnets Fe and FeSn, at 1.7 and 2.6 times the measured."}, "notes": ["BoltzTraP2 interpolated the bands from 826 irreducible k-points. The sums over the Fermi surface are at 300 K, without spin–orbit coupling. The plasma frequency is Drude's, unscreened. All electrons are taken to have one mean free path λ, which isn't calculated. Correlations that make electrons heavier are left out.", "These are the figures of the magnetic order that is given, and can change much with that order.", "The remaining notes are on the crystal's structure and ground state.", "r²SCAN puts the magnetic metals Cr, Fe and Co too low in energy beside many of their compounds, so one that has been made can seem unstable, most of all where that element is among its competing phases.", "r²SCAN can give a metal moments that are too large, or that the real one lacks, and can choose the wrong order."], "structure": {"cell": {"a": 5.05, "c": 12.481}, "sites": [["Hf", "6c", 0, 0, 0.376], ["Mo", "3a", 0, 0, 0], ["Fe", "9d", 0.5, 0, 0.5]], "relaxed_in": "r²SCAN", "starting_structure": "a calculated one from the Alexandria database"}, "values": {"plasma_frequency_eV": 2.93, "rms_fermi_velocity_1e5_m_per_s": 2.74, "resistivity_times_mean_free_path_1e-16_ohm_m2": 16.9, "lowest_plasma_frequency_eV": 2.37, "highest_plasma_frequency_eV": 3.18, "resistivity_times_mean_free_path_along_best_axis_1e-16_ohm_m2": 15.1, "resistivity_times_mean_free_path_along_worst_axis_1e-16_ohm_m2": 22.0}, "ground_state": {"method": "r²SCAN", "program": "dft", "energy_above_hull_meV_per_atom": 87, "magnetic_order": "antiferromagnetic"}, "notes_on_the_results": {"notes": ["The plasma frequency is 3.18 eV in the ab plane and 2.37 along c, with a root mean square of 2.93. On their own k-mesh, these sums have 0.67 states per eV and atom at the Fermi level.", "The resistivity times λ is 15.1 × 10⁻¹⁶ Ω m² in the ab plane and 22.0 along c, with a harmonic mean of 16.9."]}, "run_times": {"this_property": ["r²SCAN single point with band energies, 8 runs (12 atoms, 500 k-points, spin-polarised): from 18 s (bands at 132 k-points) to 70 s (bands at 413 k-points) on 16 vCPUs, summing to 6.1 min.", "BoltzTraP2, band interpolation and Boltzmann transport, 4 runs (12 atoms, 12 bands): from 6 s (58 irreducible k-points) to 11 s (826 irreducible k-points) on 4 vCPUs (AMD EPYC), summing to 30 s.", "Together these used 99 vCPU-minutes."]}}